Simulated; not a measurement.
{"film": "amorphous InGaZnO₄ of low density (5.53 g/cm³)", "defect": "one added H", "method": "Plane-wave PAW DFT in VASP 6.6.1, with the potentials In_d, Ga_d_GW, Zn, O and H, at 450 eV, in a periodic amorphous cell of about 72 metal atoms, made self-consistent at the one k-point (¼, ¼, ¼). Each run begins with a rough one in PBEsol, which in a charged cell gives a BRMIX warning, as it starts from neutral atoms. Every run is a single point at a structure that r²SCAN relaxed in our DFT code, in a cell that a learned potential had quenched. A defect's structure is a minimum from a search about one site. It needn't be the lowest there, nor its charge the stable one. The cell has one defect for about 100 O, and a uniform background cancels any charge. Its O are matched to the perfect film's by the least movement, which also names any vacant site, and a distance from the defect is from the nearest of that site and its H. r²SCAN and LAK are meta-GGAs, and HSE06 is a screened hybrid. A quadrupole coupling, as NMR sees it, is C_Q = eQV_zz/h, where V_zz is the largest principal value in size of the electric field gradient at the nucleus, with the atoms at rest and no spin. η is that tensor's asymmetry, from 0 to 1, and near 1 the sign of C_Q means little. Q is 2.85783 for ²H, −25.58 for ¹⁷O, 772 for ¹¹⁵In, 107 for ⁷¹Ga and 122 for ⁶⁷Zn, in mb (Pyykkö, Mol. Phys. 116, 1328, 2018), the last good to 8%. The cores are frozen, so their polarisation is left out. The atoms described are any H, any hydroxyl's O, the nearest metal to any H on metal and, where electrons are trapped, the nearby metal or pair of metals whose spheres gain most s electrons in r²SCAN. Beside an H, those must also match the metals that hold the electrons in our DFT code. If that leaves no O or no metal, the most changed one is added, which is that within 4 Å whose 1s level the defect moves most, up or down. In, Ga and Zn count as bonded to O within 2.65, 2.35 and 2.5 Å, and to H within 2.45, 2.2 and 2.25, and H to O within 1.3.", "film's_making": "The film is modelled by 8 cubic, periodic and stoichiometric cells of 168 atoms, with no surface and no hydrogen of their own. A learned potential cooled each from a melt, at 10 K/ps from 1,900 to 700 K, in a swollen box that it then released, which left it less dense, with wider voids. r²SCAN relaxed the cells to zero pressure, though a cube keeps a shear stress of about 1 GPa, and aged them: it put a vacancy (neutral, and +2) or a proton at each O, or a hydride beside each metal atom, relaxed, undid that and relaxed again, and kept any form that was over 0.04 eV lower with no O–O or metal–metal bond. A wider search can still find lower ones. A sputtered or ALD film isn't made so, and its structure may differ.", "known_errors": "Against PySCF's r²SCAN with all electrons in 11 small molecules, the gradients at In, Ga and Zn were on average 10 to 12% too small with the usual potentials, and 2 to 4% with semicore ones, which free the next s and p shells. With either they were about 4% too small at O, and 3% too large at H. In four cells of amorphous InGaZnO₄, semicore potentials raised In's by 10%, Ga's by 9% and Zn's by 4%. No value here is corrected for that. In five defects' cells with the usual potentials, a cutoff of 600 eV or four k-points moved an element's in r²SCAN by under 1% on average. No larger cell was tried, and no second code has repeated a film.", "lab_check": "Against seven measured couplings of Zn, Ga and O in crystalline oxides and hydroxides, r²SCAN's median miss was 20%, which misses our bar of 15%, LAK's 20% and HSE06's 18%. r²SCAN's were 20 to 26% too small at three Ga, 43% at the one Zn, and up to 17% too large at three O. With semicore potentials, which we tried afterwards, its median miss was 18%. We found none at In or H, or in a film.", "series": "Quadrupole couplings: added H atoms in amorphous InGaZnO₄ of low density (5.53 g/cm³)", "cell": {"name": "cell 3, site 129", "atoms_with_no_defect": "In24 Ga24 Zn24 O96", "side_Å": 13.13, "film's_density_g/cm³": 5.53}, "charge": "−1", "hydrogen_is": "H on metal", "atoms_within_4_Å_of_the_defect_or_described_below,_by_their_numbers_in_this_cell,_xyz_in_Å": "H 168: 0.00 0.00 0.00; Zn 58: -0.02 -1.27 1.03; Ga 38: -0.19 1.90 -0.44; O 144: -1.89 1.70 0.32; O 84: 1.65 2.10 -0.29; O 153: 0.29 1.58 2.28; O 160: 0.99 -2.58 -0.48; O 145: 1.73 -0.24 -2.39; Zn 63: -2.58 0.33 1.43; O 107: -0.55 1.76 -2.36; Zn 56: 0.75 -1.93 -2.36; O 115: -1.59 -0.84 2.58; In 1: 3.02 0.34 -0.91; O 161: 3.05 0.07 1.18; O 112: -3.09 -1.19 0.12; O 113: 0.97 -1.66 2.77; In 13: 2.31 1.88 1.81; O 129: -1.14 -3.06 1.22; Ga 37: 0.45 0.62 -3.42; O 143: -0.60 -0.92 -3.53; In 18: 0.10 0.15 3.82; O 79: -0.64 3.77 -0.79", "about_this_form": ["This form came from a search for H on metal, which usually isn't the lowest at this charge: in r²SCAN a hydroxyl beside a metal–metal bond is often lower."], "nuclei": [{"nucleus": "²H of atom 168", "is": "an H on metal", "neighbours_(and_how_many_O_each_metal_has)": "Zn at 1.64 Å (4 O), Ga at 1.96 Å (4 O); nearest O at 2.56 and 2.69 Å", "C_Q_MHz": {"r²SCAN": 0.069, "LAK": 0.071, "HSE06": 0.072}, "η": {"r²SCAN": 0.07, "LAK": 0.07, "HSE06": 0.06}}, {"nucleus": "¹⁷O of atom 160", "is": "the most changed O within 4 Å", "neighbours_(and_how_many_O_each_metal_has)": "Ga at 1.86 Å (4 O), Zn at 1.96 Å (4 O), Zn at 2.00 Å (4 O), Zn at 2.24 Å (4 O)", "from_the_defect_Å": 2.81, "in_the_perfect_film": "Ga at 1.90 Å (4 O), Zn at 2.03 Å (4 O), Zn at 2.05 Å (4 O), Zn at 2.08 Å (4 O)", "moved_from_there_Å": 0.25, "in_the_perfect_film_in_r²SCAN": {"C_Q_MHz": 1.67, "η": 0.5}, "C_Q_MHz": {"r²SCAN": -2.47, "LAK": -2.39, "HSE06": -2.58}, "η": {"r²SCAN": 0.61, "LAK": 0.64, "HSE06": 0.57}}, {"nucleus": "⁶⁷Zn of atom 58", "is": "the nearest metal to an H on metal", "neighbours": "O at 2.04, 2.12, 2.24 and 2.25 Å; H at 1.64 Å; nearest metal Ga at 2.92 Å", "from_the_defect_Å": 1.64, "in_the_perfect_film": "O at 1.97, 1.99, 2.02 and 2.05 Å; nearest metal Ga at 2.76 Å", "moved_from_there_Å": 0.59, "in_the_perfect_film_in_r²SCAN": {"C_Q_MHz": 23.2, "η": 0.53}, "C_Q_MHz": {"r²SCAN": -22.8, "LAK": -23.3, "HSE06": -23.8}, "η": {"r²SCAN": 0.31, "LAK": 0.32, "HSE06": 0.3}}], "other_atoms_within_4_Å": {"columns": "the atom (and its neighbours), its distance from the defect in Å, C_Q in MHz in the perfect film in r²SCAN, the same here in r²SCAN, LAK and HSE06, and η here in r²SCAN", "rows": ["Ga 38 (4 O and 1 H, was 4 O) 1.96 -24.1 -23.2 -23.6 -24.2 0.46", "O 144 (Ga2Zn) 2.57 6.09 5.65 5.23 5.87 0.56", "O 84 (In3Ga) 2.69 -3.73 -2.99 -2.84 -3.08 0.18", "O 153 (In3) 2.79 3.17 3.25 3.11 3.33 0.29", "O 145 (InGaZn) 2.96 4.85 5.04 4.61 5.20 0.63", "Zn 63 (4 O) 2.97 -14.8 -21.6 -21.9 -22.4 0.69", "O 107 (Ga3) 2.99 5.99 5.79 5.41 5.99 0.24", "Zn 56 (4 O) 3.14 28.0 29.0 29.4 29.3 0.55", "O 115 (In2Zn3, was InZn3) 3.14 -1.81 3.51 3.32 3.67 0.18", "In 1 (5 O) 3.17 152 163 161 172 0.83", "O 161 (In3) 3.27 3.14 3.83 3.54 4.06 0.41", "O 112 (Ga2Zn2, was Ga2Zn) 3.32 4.38 4.34 4.00 4.57 0.14", "O 113 (In3Zn) 3.37 1.41 -2.00 -1.88 -2.10 0.38", "In 13 (6 O) 3.49 225 225 222 236 0.89", "O 129 (InGa2Zn2, was Ga2Zn3) 3.49 1.04 1.31 1.25 1.39 0.72", "Ga 37 (4 O) 3.51 -16.9 -15.7 -15.7 -16.5 0.73", "O 143 (Ga2Zn) 3.69 4.00 4.15 3.71 4.39 0.70", "In 18 (6 O) 3.83 -231 -211 -210 -221 0.84", "O 79 (InGa2) 3.90 4.32 4.67 4.31 4.89 0.34"]}, "run_times": ["r²SCAN ground state, with core levels and field gradients, in VASP, 2 runs (168 to 169 atoms): 445 to 896 s each on 16 vCPUs (AMD EPYC, Intel Xeon).", "LAK ground state, with core levels and field gradients, in VASP (169 atoms): 996 s on 16 vCPUs (AMD EPYC).", "HSE06 ground state, with core levels and field gradients, in VASP (169 atoms): 3,166 s on 16 vCPUs (AMD EPYC)."]}